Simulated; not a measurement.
{"material": "amorphous Si₇₅P₁₇Mg₈ oxide", "family": "silicate glasses and oxynitrides", "design": {"base": "Si", "second": "P", "second_percent": 17, "third": "Mg", "third_percent": 8, "fourth": null, "fourth_percent": 0, "nitrogen": 0}, "nominal_atomic_percent": {"Mg": 2.66, "O": 66.72, "P": 5.66, "Si": 24.96}, "method": "One cell of this glass, which learned potentials quenched from the melt and DFT then relaxed. One cell's values scatter about the glass's. Springs kept the hot anions from pairing. So fast a quench leaves more disorder than a real glass has, and the composition may really crystallise or unmix. VASP then calculated the cells in r²SCAN+rVV10 at one k-point, without spin. A cell counts as relaxed if no force is over 0.15 eV/Å. A learned potential proposes how the ions follow a strain or a field, and directions in which it slides are pinned. That can leave one cell's modulus a fifth too high. The moduli are Voigt's averages, an upper bound. Neighbours are counted within 1.32 times the cation's usual distance to its three nearest anions, and their means are over the cations. The mean bond length averages each kind of bond's median. The formation energy is from the elements' crystals and molecules, whose runs had their own cutoff and k-meshes, with no correction. The electrons' responses are plain r²SCAN's. The spectrum is of independent electrons on a finer mesh, with the empty bands raised by HSE06's shift. Tauc's line is fitted where α is 30,000 to 200,000 per cm, and no gap is given where it ends well below the cells' lowest transitions. The index is at 633 nm, from ε∞ in a finite field, with that spectrum's dispersion.", "check_against_measurements": {"summary": "Against measurements on dense films and bulk glasses of oxides and oxynitrides, this method's mean error, and its root-mean-square error in a change, were: density 1% low and 5% (45 cases); Young's modulus 18% low and 21% (29 cases); index 1% high and 3% (34 cases); dielectric constant κ 3% low and 37% (76 cases); Tauc gap 13% low and 23% (31 cases, and 1 with no value). Over amorphous materials of all sorts, they were 1% high and 2% for 50 bond lengths, and 1% high and 13% for 53 coordination numbers. No formation energy or thermal conductivity was compared.", "properties": {"density": {"bar": "met", "least_change_taken_as_resolved": "12%"}, "Young's modulus": {"bar": "missed, with an error in a change of 21% (23% among films), against a bar of 11% and 64% for predicting no change", "least_change_taken_as_resolved": "26%"}, "refractive index": {"bar": "missed, with an error in a change of 4.1% among films, against a bar of 3.5% and 19% for predicting no change", "least_change_taken_as_resolved": "7%"}, "dielectric constant κ": {"bar": "missed, with an error in a change of 37% (45% among films), against a bar of 15% and 90% for predicting no change", "least_change_taken_as_resolved": "57%"}, "Tauc gap": {"bar": "missed, with an error in a change of 23%, against a bar of 9% and 39% for predicting no change", "least_change_taken_as_resolved": "26%"}, "mean bond length": {"bar": "missed, with an error in a change of 2.7% among films, against a bar of 2% and 22% for predicting no change", "least_change_taken_as_resolved": "4%"}, "mean coordination number": {"bar": "missed, with an error in a change of 13% (15% among films), against a bar of 10% and 69% for predicting no change", "least_change_taken_as_resolved": "17%"}}}, "atoms_in_the_cell": {"Mg": 3, "O": 68, "P": 6, "Si": 25}, "density_g_per_cm3": 2.212, "youngs_modulus_gpa": 53.605, "mean_coordination": 4.0, "mean_bond_length_angstrom": 1.634, "formation_energy_ev_per_atom": -2.841, "static_dielectric_constant": 4.028, "refractive_index": 1.462, "tauc_gap_ev": 7.448, "bulk_modulus_gpa": 37.618, "shear_modulus_gpa": 21.23, "electronic_dielectric_constant": 2.114, "hse06_gap_between_levels_at_gamma_ev": 5.708, "failures": [], "structure_from_the_learned_potential": {"cubic_cell_side_angstrom": 11.533, "positions_angstrom": {"Mg": [[4.57, 6.123, 2.863], [10.372, 0.133, 2.543], [3.086, 3.65, 4.682]], "O": [[9.992, 10.331, 9.583], [2.624, 9.47, 1.205], [7.358, 9.533, 3.347], [2.583, 5.251, 5.607], [8.243, 7.114, 3.831], [7.898, 11.521, 10.322], [1.717, 0.431, 0.759], [7.046, 3.442, 7.08], [10.967, 8.639, 11.38], [8.343, 4.627, 3.978], [3.393, 10.257, 5.39], [2.393, 6.14, 2.556], [5.59, 10.692, 9.471], [2.143, 11.006, 3.27], [8.251, 8.984, 10.696], [3.418, 11.494, 10.425], [0.077, 3.345, 8.564], [4.399, 9.652, 3.069], [7.713, 5.838, 5.968], [0.376, 7.594, 2.051], [3.797, 4.178, 2.874], [3.069, 4.916, 0.399], [4.811, 7.333, 8.301], [6.919, 11.257, 5.153], [4.56, 7.519, 1.581], [7.368, 7.749, 1.355], [0.035, 1.614, 2.619], [2.28, 2.353, 7.565], [7.122, 4.395, 11.524], [6.946, 5.718, 8.432], [1.05, 7.142, 6.767], [5.071, 10.013, 0.506], [3.873, 2.157, 5.648], [0.046, 8.505, 8.796], [6.098, 5.833, 4.021], [8.996, 5.026, 1.511], [2.253, 7.112, 9.075], [0.121, 10.217, 1.849], [8.467, 2.566, 2.401], [9.592, 8.715, 2.178], [2.544, 3.771, 9.705], [4.739, 2.456, 7.991], [7.836, 9.929, 8.392], [5.52, 10.05, 7.029], [2.193, 8.412, 3.885], [3.624, 0.307, 7.402], [3.788, 8.879, 10.183], [4.782, 3.105, 11.163], [4.702, 5.269, 9.817], [0.51, 6.41, 4.368], [9.305, 4.618, 7.754], [8.621, 6.369, 11.052], [11.527, 4.805, 6.389], [11.395, 5.916, 8.786], [1.285, 3.068, 4.265], [1.307, 1.477, 9.883], [7.069, 0.39, 2.725], [6.752, 0.804, 7.714], [6.838, 1.798, 0.556], [1.248, 3.714, 1.861], [3.092, 9.26, 7.721], [9.174, 11.169, 3.934], [9.191, 0.409, 1.109], [10.693, 3.878, 3.187], [6.814, 2.711, 9.56], [0.989, 10.462, 10.264], [6.275, 7.274, 10.465], [9.543, 4.016, 10.748]], "P": [[7.659, 11.04, 3.914], [0.453, 2.975, 3.038], [8.641, 4.866, 11.509], [7.531, 5.864, 4.426], [8.459, 10.284, 9.817], [3.647, 1.821, 7.073]], "Si": [[3.481, 8.121, 8.804], [11.01, 8.754, 1.446], [1.356, 7.177, 3.248], [8.121, 8.315, 2.676], [6.396, 2.945, 11.095], [1.858, 0.216, 10.693], [3.95, 10.313, 6.859], [10.925, 4.653, 7.881], [3.764, 4.259, 10.639], [1.518, 2.776, 8.975], [6.46, 10.798, 8.111], [3.047, 9.81, 3.92], [6.399, 2.321, 8.068], [7.591, 7.629, 11.295], [7.939, 1.206, 1.595], [0.798, 7.16, 8.35], [4.235, 9.052, 1.55], [5.71, 6.376, 9.242], [2.596, 4.637, 1.909], [4.496, 10.289, 10.552], [1.124, 5.831, 5.776], [11.294, 9.471, 10.029], [1.709, 10.7, 1.75], [9.145, 3.94, 2.727], [7.777, 4.874, 7.332]]}}, "structure_relaxed_by_dft": {"cubic_cell_side_angstrom": 11.543, "positions_angstrom": {"Mg": [[4.575, 6.117, 2.867], [10.392, 0.144, 2.54], [3.092, 3.661, 4.676]], "O": [[9.988, 10.341, 9.619], [2.631, 9.484, 1.204], [7.362, 9.535, 3.344], [2.593, 5.264, 5.599], [8.248, 7.116, 3.837], [7.887, 11.519, 10.358], [1.716, 0.428, 0.766], [7.05, 3.441, 7.083], [10.983, 8.649, 11.392], [8.351, 4.635, 3.967], [3.398, 10.243, 5.405], [2.384, 6.139, 2.551], [5.587, 10.691, 9.478], [2.137, 11.0, 3.282], [8.255, 8.987, 10.714], [3.419, 11.495, 10.438], [0.08, 3.352, 8.57], [4.402, 9.662, 3.073], [7.713, 5.831, 5.96], [0.38, 7.608, 2.057], [3.798, 4.187, 2.87], [3.07, 4.921, 0.392], [4.806, 7.347, 8.306], [6.93, 11.266, 5.139], [4.565, 7.523, 1.591], [7.365, 7.74, 1.357], [0.043, 1.621, 2.632], [2.287, 2.342, 7.586], [7.125, 4.412, 11.531], [6.944, 5.724, 8.427], [1.058, 7.148, 6.776], [5.085, 10.021, 0.513], [3.868, 2.179, 5.664], [0.042, 8.52, 8.801], [6.113, 5.829, 4.008], [9.005, 5.02, 1.498], [2.247, 7.128, 9.089], [0.12, 10.224, 1.854], [8.492, 2.556, 2.409], [9.594, 8.709, 2.171], [2.549, 3.782, 9.7], [4.743, 2.456, 8.001], [7.844, 9.942, 8.42], [5.533, 10.055, 7.034], [2.205, 8.405, 3.891], [3.646, 0.317, 7.394], [3.795, 8.877, 10.213], [4.785, 3.113, 11.169], [4.705, 5.274, 9.819], [0.507, 6.416, 4.374], [9.31, 4.629, 7.753], [8.628, 6.372, 11.059], [0.003, 4.815, 6.399], [11.401, 5.926, 8.79], [1.286, 3.096, 4.26], [1.32, 1.486, 9.903], [7.077, 0.374, 2.711], [6.758, 0.805, 7.732], [6.85, 1.82, 0.564], [1.247, 3.711, 1.854], [3.098, 9.293, 7.758], [9.176, 11.167, 3.915], [9.205, 0.401, 1.104], [10.706, 3.884, 3.178], [6.819, 2.724, 9.569], [0.986, 10.476, 10.271], [6.281, 7.279, 10.462], [9.535, 4.015, 10.744]], "P": [[7.662, 11.04, 3.899], [0.456, 2.986, 3.035], [8.645, 4.871, 11.509], [7.539, 5.864, 4.421], [8.459, 10.291, 9.848], [3.651, 1.829, 7.084]], "Si": [[3.48, 8.136, 8.826], [11.017, 8.761, 1.45], [1.359, 7.177, 3.253], [8.123, 8.313, 2.673], [6.401, 2.958, 11.105], [1.859, 0.217, 10.706], [3.958, 10.324, 6.872], [10.931, 4.658, 7.888], [3.766, 4.266, 10.64], [1.517, 2.78, 8.985], [6.465, 10.806, 8.124], [3.051, 9.807, 3.933], [6.405, 2.324, 8.08], [7.591, 7.628, 11.304], [7.951, 1.205, 1.588], [0.796, 7.171, 8.358], [4.242, 9.059, 1.553], [5.708, 6.383, 9.239], [2.595, 4.641, 1.901], [4.502, 10.294, 10.57], [1.129, 5.839, 5.782], [11.301, 9.482, 10.037], [1.71, 10.706, 1.757], [9.156, 3.941, 2.72], [7.781, 4.876, 7.333]]}}, "run_times": ["melt and quench on the learned potential PET-MAD-S 1.6 (with VASP's single points, to correct its pressure), 6 runs (98 to 103 atoms): 6,789 to 12,955 s each on 4 vCPUs (AMD EPYC, Intel Xeon).", "r²SCAN+rVV10 relaxation in VASP, 6 runs (98 to 103 atoms): 266 to 1,296 s each on 16 vCPUs (AMD EPYC, Intel Xeon).", "r²SCAN response to a field in VASP, 4 runs (100 to 103 atoms): 1,194 to 1,689 s each on 16 vCPUs (AMD EPYC).", "r²SCAN response to a field in VASP (again, by damped steps, as the Born charges had missed their sum rule), with no result: 1,360 s on 16 vCPUs (Intel Xeon).", "r²SCAN+rVV10 force constants in VASP, 4 runs (100 to 103 atoms): 458 to 960 s each on 16 vCPUs (AMD EPYC, Intel Xeon).", "r²SCAN+rVV10 elastic constants in VASP, 6 runs (98 to 103 atoms): 884 to 1,568 s each on 16 vCPUs (AMD EPYC, Intel Xeon).", "HSE06 levels in VASP, 4 runs (100 to 103 atoms): 118 to 219 s each on 16 vCPUs (AMD EPYC, Intel Xeon).", "r²SCAN optical spectrum in VASP, 4 runs (100 to 103 atoms): 468 to 680 s each on 16 vCPUs (AMD EPYC, Intel Xeon).", "r²SCAN response to a field in VASP (again, by damped steps, as the Born charges had missed their sum rule), 3 runs (100 to 103 atoms): 1,086 to 2,428 s each on 16 vCPUs (AMD EPYC, Intel Xeon)."]}